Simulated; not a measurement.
{"formula": "CaNiPt", "space_group": "Imma", "property": "orbital make-up of the electronic states", "method": {"name": "r²SCAN, with Löwdin's projections of the states", "program": "our DFT code", "known_error": "In our tests on 61 crystals, our DFT code and VASP agreed within 0.05 eV on a centre and 1 point on a share nine times in ten, but another choice of orbitals often changes a share by 10 to 60% of itself, and typically moves a centre by 0.1 eV, or by 0.3 for an early metal's d and 0.7 for a metal's p."}, "notes": ["Our DFT code projects the states on free atoms' orbitals, made orthogonal by Löwdin's method, and our own script averages over energy, so counts and shares are approximate.", "A shell's centre is the mean energy of the middle 80% of its filled states, over all its element's atoms, and its marks are the means around their 10% and 90% points. Its count includes its share of the bonds, so a formally empty shell has one too.", "Energies are from the Fermi level, and states are counted down to −12 eV. A shell may have gaps between its marks, so its centre is a mean and needn't be a level. Weight in a distant band can pull a mark far out, and the centre too.", "Densities of states are of both spins, and are converged to about 5%, except beside narrow peaks and in dips. Those at the Fermi level are averaged over about 0.1 eV, so beside a steep edge they take in its tail.", "The rest of the states lies in shells that aren't named, such as most elements' outer s, or in no orbital, as between the atoms. Most metals' empty p shells aren't projected on, so their neighbours' counts and shares take in part of that weight.", "The empty d shell of Ca is projected on for the shares, and not for the counts.", "The d shell of Ca is wide enough to take in part of the neighbours' states, so its weight at the Fermi level can be too high.", "These states are calculated without spin–orbit coupling, which would split Pt 5d."], "values": {"filled_shells": {"Ni 3d": {"electrons_per_atom": 9.0, "centre_eV": -1.51, "lower_mark_eV": -3.3, "upper_mark_eV": -0.6}, "Pt 5d": {"electrons_per_atom": 9.2, "centre_eV": -3.58, "lower_mark_eV": -5.0, "upper_mark_eV": -1.5}}, "states_at_the_fermi_level_per_eV_per_atom": 0.88, "mean_states_per_eV_per_atom_in_ranges_from_the_fermi_level": {"−1.5 to 0 eV": 1.39, "−0.3 to 0 eV": 0.63, "0 to 0.3 eV": 0.81, "0 to 1.5 eV": 0.48}, "shares_at_the_fermi_level_percent": {"Ni 3d": 49, "Pt 5d": 21, "Ca 3d": 9, "the rest": 21}, "states_at_the_fermi_level_per_eV_per_atom_of_its_element": {"Ca 3d": 0.25, "Ni 3d": 1.31, "Pt 5d": 0.54}}, "structure": {"cell": {"a": 5.086, "b": 5.436, "c": 7.281}, "sites": [["Ca", "4e", 0, 0.25, 0.6217], ["Ni", "4c", 0.25, 0.25, 0.25], ["Pt", "4a", 0, 0, 0]], "relaxed_in": "r²SCAN", "starting_structure": "a calculated one from the Open Quantum Materials Database"}, "ground_state": {"method": "r²SCAN", "program": "our DFT code", "energy_above_hull_meV_per_atom": 0, "magnetic_order": "none"}, "notes_on_the_results": {"notes": ["Within 1.5 eV of the Fermi level the density of states, per eV and atom and averaged over about 0.1 eV, is highest (2.46) at −1.00 eV. It stays above half of that from −2.12 to −0.68 eV, which reaches beyond those 1.5 eV. Within 1.5 eV of the Fermi level it is lowest (0.24) at +0.55 eV."]}, "run_times": {"this_property": ["Our DFT code, r²SCAN single point with density of states, 2 runs (6 atoms, 9×9×9 k-mesh, 16×16×16 k-mesh for the density of states): 17 to 19 s each on 16 vCPUs (AMD EPYC).", "Of these, the runs added for the analysis of the shells (methods run: r²SCAN) used 4.5 vCPU-minutes.", "Of these, the runs added for the analysis of the Fermi level (methods run: r²SCAN) used 5.1 vCPU-minutes.", "A calculation may also rest on runs that weren't added for it."]}}